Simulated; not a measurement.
{"formula": "Li2In2SiSe6", "space_group": "Cc", "property": "point defect", "of": {"defect": "Mg on Li's site", "site": ["Li", "4a", 0.2102, 0.3007, 0.6654]}, "method": {"name": "r²SCAN+rVV10 supercell at one k-point, searched from several starting structures in PBEsol, corrected for its size, and set against HSE06's band edges", "program": "VASP 6.6.1, with our DFT code for the band edges and the permittivity, and pydefect 0.10.1 for the correction"}, "notes": ["Charges from +1 to −1 were calculated, in a supercell of 66 atoms whose images lie 12.6 Å apart. There, at one mean-value k-point, away from Γ, VASP relaxed 13 defect structures with PBEsol, and then, with r²SCAN+rVV10, the best at each charge that the defect held. A relaxation stops, often at its first step in the second functional, once it is predicted to gain under 4 meV more in the first or 8 meV in the second, and that gain is counted. One that runs out of steps may have up to 50 meV left. The size correction (after Kumagai and Oba) uses a static permittivity of 8.8 to 10.7 by axis. Of two sites it is on the one that is lowest at a charge of +1, by 0.01 eV in PBEsol. Its other charges were started only there, and on another site its levels may differ.", "The remaining notes are on the crystal's structure and ground state.", "The gap in r²SCAN+rVV10 is typically 20 to 30% too narrow, by our tests."], "caution": "Some of these results are doubtful; see the notes after them.", "values": {"host_band_gap_eV": 2.46, "stable_charges": [1, 0], "further_charges_may_be_stable": true, "transition_levels": [{"charges": "+1/0", "above_valence_band_eV": null, "below_conduction_band_eV": null}], "formation_energy_with_fermi_level_at_valence_band_top_eV": {"+1": -1.11, "0": null, "-1": 3.68}, "formation_energy_with_fermi_level_in_mid_gap_eV": 0.12, "growth_for_these_energies": {"favours_the_defect": "most", "chemical_potentials_from_elements_at_0_K_eV": {"Mg": -2.17, "Li": -1.84}, "in_equilibrium_with": ["solid LiInSe₂ from the Materials Project", "solid InSiSe₃ (structure by analogy)", "solid Mg₂SiSe₄ from the Materials Project"]}, "unpaired_electrons": {"+1": 0, "0": 1}}, "structure": {"cell": {"a": 12.67, "b": 7.368, "c": 12.614, "beta": 109.92}, "sites": [["Li", "4a", 0, 0.1016, 0], ["Li", "4a", 0.2102, 0.3007, 0.6654], ["In", "4a", 0.0222, 0.4035, 0.3127], ["In", "4a", 0.3441, 0.0674, 0.0095], ["Si", "4a", 0.2749, 0.2328, 0.2516], ["Se", "4a", 0.0178, 0.2544, 0.4978], ["Se", "4a", 0.1979, 0.2638, 0.0627], ["Se", "4a", 0.2044, 0.0191, 0.8029], ["Se", "4a", 0.2305, 0.4795, 0.335], ["Se", "4a", 0.3959, 0.2364, 0.6222], ["Se", "4a", 0.4635, 0.2485, 0.3021]], "relaxed_in": "r²SCAN+rVV10", "starting_structure": "a measured one from the Crystallography Open Database"}, "ground_state": {"method": "r²SCAN+rVV10", "program": "our DFT code", "energy_above_hull_meV_per_atom": 0, "magnetic_order": "none"}, "notes_on_the_results": {"notes": ["Aligned by the mean electrostatic potential, HSE06's valence-band top lies 0.32 eV below r²SCAN+rVV10's, and its conduction-band bottom 0.20 eV above r²SCAN+rVV10's, whose gap is 1.94 eV with the supercell's settings. Unless it is said below, a deep level stays put while those edges move, so its depth changes by that edge's shift.", "It isn't known whether the defect can turn negative.", "At a charge of +1, it has 5 Se at 2.63 to 3.02 Å, where Li had 4 Se at 2.62 to 2.72 Å, and lies 0.3 Å off the site. At a charge of 0 the defect has the localised electron. 38% of its orbital is on one In, with 52% in all on four Se nearby. The In's 4 bonds to Se, of 2.60 to 2.66 Å, lengthen by between 0.16 and 0.28 Å.", "At a charge of −1 it or the atoms near it can rearrange, but the best such structure that was found misses being stable by 0.09 eV where it comes nearest: it has 4 Se at 2.53 to 2.79 Å, where Li had 4 Se at 2.62 to 2.72 Å, and one Se atom has moved 0.8 Å off its site.", "The following capture's numbers are only for information, and aren't settled, since the energy of one of its two charges isn't. At a charge of 0 the defect can capture a hole from the valence-band top, which frees 2.24 eV. The atoms then move, by 5.5 amu^½ Å in mass-weighted distance, and give 0.70 eV to phonons, so the emission peaks at 1.55 eV. Of that relaxation, 0.11 eV is the correction for the cell's size, mostly for the ions' polarisation beyond it. The motion and its forces are only those within the cell. By the forces that set off that motion, the phonons' mean energy is 20 meV, and so the Huang–Rhys factor is 34. That makes the band 0.28 eV wide at half its height in the cold, and 0.46 eV at 300 K. The two states' parabolas cross 0.86 eV up, which is the classical barrier to capture without light. Any error in HSE06's gap passes into these energies.", "At a charge of −1 the extra electrons spread widely from each of the search's usual starting structures that settled in PBEsol, whose conduction band lies too low. So four distorted starting structures were relaxed again at a k-point where that band lies 0.25 eV higher. The lowest structure that kept those electrons localised was relaxed in r²SCAN+rVV10 at the usual k-point, and kept them there too.", "At a charge of 0 the electron is loosely trapped. In our tests such ones came out up to 1.1 eV deeper than in HSE06, so that charge's energy and levels aren't settled.", "These numbers aren't settled, and are only for information. With the Fermi level at the valence-band top, the formation energy came out at 1.14 eV at a charge of 0. A localised carrier's energy is from an orbital of the distorted cell without it, and moves with its band edge from r²SCAN to HSE06. Counted from the valence-band top, the runs put the level (+1/0) at 2.24 eV.", "With the Fermi level less than 1.11 eV above the valence-band top its energy is below zero, so it would form until it had pushed the Fermi level back.", "Only the nearest neighbours are listed, so longer bonds may be left out. HSE06 often makes so wide a gap too narrow, by a few tenths of an eV or, in the widest, by over 2 eV, so levels may lie further from one edge or both than is given, and one just inside the true gap may be missed. The edges' error also passes into the formation energies of charged states, and of those with a shallow or localised carrier."], "on_the_method": {"known_error": "Twenty donors' levels were 0.15 eV from measured ones on average, but the seven deeper than 0.1 eV were 0.4 off and the worst 1.4; formation energies were 0.5 eV off for Schottky and Frenkel pairs, nearly all in halides, and a like calculation of neutral oxygen vacancies was 0.8 eV off."}}, "run_times": {"this_property": ["Our DFT code, r²SCAN single point (22 atoms, 24 k-points): 23 s on 4 vCPUs (AMD EPYC).", "Our DFT code, r²SCAN single point (22 atoms, 75 k-points): 15 s on 16 vCPUs (AMD EPYC).", "Our DFT code, r²SCAN single point with band energies (22 atoms, 24 k-points, bands at 54 k-points): 36 s on 16 vCPUs (Intel Xeon).", "Our DFT code, r²SCAN single point with band energies (22 atoms, 24 k-points, bands at 5 k-points): 22 s on 4 vCPUs (AMD EPYC).", "Our DFT code, HSE06 single point (22 atoms, 24 k-points): 2.8 min on 32 vCPUs (Intel Xeon).", "Our DFT code, r²SCAN single point with band energies (22 atoms, 32 k-points, bands at 4 k-points): 57 s on 4 vCPUs (Intel Xeon).", "Our DFT code, r²SCAN DFPT Γ-point phonons, permittivity and Born charges with their ground state (22 atoms, 30 k-points, further k-points of its own for the field's response): 7.0 min on 16 vCPUs (Intel Xeon).", "pydefect, finite-size charge corrections, 22 runs: 2 to 3 s each on 4 vCPUs (Intel Xeon), summing to 48 s.", "Its runs, timed or not, include those on the perfect crystal, and any on an element, but not those behind its hull of competing phases."]}}